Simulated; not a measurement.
{"property": "capture of carriers at a defect's level", "host": "α-quartz SiO₂", "formula": "SiO2", "space_group": "P3_221", "defect": "Hg on a site of Si", "symbol": "Hg_Si", "level": "(+1/0)", "series": ["Capture at the levels of Hg_Si in α-quartz SiO₂", "Capture at the (+1/0) level of Hg_Si in α-quartz SiO₂, alone and with a neighbouring defect", "Capture at the (+1/0) level of defects on a site of Si in α-quartz SiO₂", "Capture at the (+1/0) level of Hg on a cation's site, in several hosts"], "method": "Every value is calculated by DFT, and not measured, in our plane-wave PAW DFT code. Each is under its method's name: the screened hybrid HSE06; DD-r²SCAN, which is r²SCAN with a share of 1/ε∞ = 0.417 of unscreened exact exchange; the middle-range hybrid HISS; or plain r²SCAN, whose gap is too narrow. The cell has 144 sites, on r²SCAN's lattice, with one mean-value k-point and smooth cutoffs centred on 510 eV (HSE06 and HISS) and 540 eV (DD-r²SCAN and r²SCAN). Each charge's start came from a search of many sites, shapes and spins in r²SCAN and HSE06. HSE06 relaxed those starts. To find two states that a downhill path joins, one charge's structure is then given the other charge and relaxed. Each method relaxed both states at those spins, and followed each along the line through the minima, with closed shells kept unpolarised. Lower electronic states were searched for at both minima's structures, and not at the other points. The points take a looser SCF tolerance than the default, which moved a test's energy by under 0.2 meV. Where the carrier leaves its orbital on the defect, the difference of the two curves is extended as a straight line. Levels have Kumagai and Oba's correction (Phys. Rev. B 89, 195205), and count from that method's own band edges. The ions beyond the cell are added, as a second vibration that a point charge displaces, to the relaxation energies, Huang–Rhys factors, light, barriers and cross-sections. Cross-sections follow Alkauskas, Yan and Van de Walle (Phys. Rev. B 90, 075202), on each method's anharmonic curves. All take HSE06's electron–phonon coupling with the bands within 26 meV of the edge, uncorrected for the cell's charge, and a point charge's Sommerfeld factor at HSE06's harmonic mean mass. That analysis is by our own code. There is no spin–orbit coupling, dispersion term, vibrational entropy or narrowing of the gap by vibrations.", "lab_check": {"result": "This kind missed most of the marks that were set before it was compared with measurements. Only its levels passed. The figures are HSE06's, mostly for Si, Ge and GaN, and no gate oxide or silicon nitride was checked.", "levels": "Passed in HSE06 and DD-r²SCAN, and missed in the other two. 55 of 57 were found, and missed by 0.13 eV on average (10% of the gap), and by up to 0.67. DD-r²SCAN's missed by 0.13, HISS's by 0.18 and r²SCAN's by 0.28. Differences within a host missed by 0.14 eV, which is 90% of their mean size, though those over 0.2 eV had the right sign in 93% of pairs. The only three in oxides (Ga₂O₃ and ZnO) were all about 0.4 eV too shallow (34 to 71% of their depth). HSE06's gaps of GaN and AlN are 8% too narrow, and the other hybrids' 5 to 16% too wide. Oxides' gaps may be further off.", "relaxation_energies": "Missed. 20 were too large by 0.17 eV on average (53% of the measured mean), as an offset and not a factor, and the other hybrids' were larger still. In GaN about 0.07 eV of that comes from how the measured ones are defined. Changes within a host were good to 28%, and those over 0.1 eV had the right sign in 96% of pairs. Ten phonon energies were 37% too low, largely as they leave out the ions beyond the cell.", "light": "Missed. All 16 energies were too low, by 0.45 eV on average (17%; DD-r²SCAN's missed by 12% and HISS's by 11%) and by up to 1.3 in ZnO, though changes over 0.2 eV within a host all had the right sign. Ten widths in GaN were within 11% on average, but their order was unreliable.", "cross_sections": "Missed badly. 30 of 44 got a value. The 16 that release under three times their relaxation energy were off by a median factor of 10, and by up to 10⁵. The other 14 were off by a median factor of about 6,000, and by up to 10¹⁰ or more, nearly all too low, as were all 7 at attractive centres.", "barriers": "Missed. The cross-sections' own had a value for only 11, which missed by 0.02 eV on average, or as much as their size. Of the 16 classical barriers on the curves, 8 were under 0.1 eV, and the rest were 0.12 to 2.3 eV. So a high barrier or a small cross-section here doesn't show that the real capture is slow."}, "known_error": "A random sample, of 69 levels of 25 defects, was repeated in HSE06 in a cell about twice as large, at one k-point. In gaps over 2 eV the levels moved by 0.3% of the gap on average, the relaxation energies by 1.5% of their mean and the barriers by 5% of theirs. In narrower gaps those were 1.3%, 7% and 27%, the last mostly in a few cases. Cross-sections typically moved under twofold, but at worst by over 10⁵ (in Ge). By the later, fuller set of those repeats, about one in nine distances between the minima, and one in seven Huang–Rhys factors, moved by 10% or more. Searching 26 crossings in all coordinates changed their barriers by about 20% of their mean, and lowered 5 by over 0.1 eV. In a small cell, VASP's HSE06 repeated 172 sums of the two relaxation energies to 0.3% of their mean in the wider gaps, and to 0.5% in the narrower. In one more it ended in another electronic state, and was 55% higher. A barrier that rests on an extended curve is rough. Searching 47 defects again, with three times the random moves, found a state that was over 0.1 eV lower at 5 of their 154 stable charges (3%), all in oxides.", "definitions": "Q is the mass-weighted distance along the straight line from the higher charge's minimum (x = 0) to the lower's (x = 1). A charge's relaxation energy is its energy at the other's structure above its own minimum. Its phonon energy is from the cell's curvature along Q about that minimum, and its Huang–Rhys factor counts the phonons in its relaxation. A barrier on the curves is the least classical energy at which the two states meet, with the carrier at its band's edge. Tunnelling or a crossing off the line can make a real activation energy far lower, and a repulsive centre's field adds to it. Marcus's is (released − λ)²/4λ, for the mean relaxation energy λ, where the two are within twofold. A capture is inverted if it releases more than the final charge's relaxation energy. Light's energies are vertical ones, between the level and that band's edge. They're given where they lie in the gap and both charges keep the carrier on the defect, and don't show that it glows. A width is at half height, for a Gaussian. It takes one vibration along the line for all those in the cell, and so is narrower than they would give wherever soft and stiff ones both take part. A cross-section is for direct capture by many phonons alone, into one final structure, and is the coefficient over √(3kT/m), with the density-of-states mass. It leaves out capture through excited or hydrogen-like states, other vibrations, Auger capture and light, so a real one can be far larger. The carrier is taken to be in its band, though many oxides trap holes by themselves. A host's atom between the sites, with an empty site beside it, has sometimes just swung aside by about 1 Å, with its bonds whole. A small v is a vacancy.", "notes_with_values_in_HSE06_unless_they_name_another_method": ["Some of these results are doubtful; see the notes after them."], "band_gap_eV": {"HSE06": 7.82, "DD-r²SCAN": 10.58, "HISS": 8.97, "r²SCAN": 6.61}, "level_above_valence_band_eV": {"HSE06": 0.71, "DD-r²SCAN": 2.39, "HISS": 1.26, "r²SCAN": 0.2}, "distance_between_the_minima_u½Å": {"HSE06": 2.46, "DD-r²SCAN": 3.79, "HISS": 3.32, "r²SCAN": 1.85}, "longest_move_of_an_atom_Å": {"HSE06": 0.17, "DD-r²SCAN": 0.24, "HISS": 0.21, "r²SCAN": 0.15}, "part_of_each_relaxation_energy_from_ions_beyond_the_cell_eV": 0.33, "states": [{"charge": 1, "net_spin_μB": 1, "structure_in_HSE06": "One O lies between the sites, with 1 O at 1.45 Å and 1 Si at 1.70 Å. One Hg lies between the sites, with 2 O at 1.92 to 2.00 Å. A 2-fold site of O is empty, 1.04 Å from the O and 2.48 Å from the Hg. A 4-fold site of Si is empty, 1.51 Å from the O and 1.02 Å from the Hg. The two empty sites are 1.62 Å apart. Those two atoms are 2.52 Å apart.", "relaxation_is_a_rough_one_from_an_extended_curve_in": "r²SCAN", "relaxation_energy_eV": {"HSE06": 0.83, "DD-r²SCAN": 1.23, "HISS": 1.12, "r²SCAN": 0.61}, "phonon_energy_meV": {"HSE06": 27, "DD-r²SCAN": 22, "HISS": 24, "r²SCAN": 26}, "Huang_Rhys_factor": {"HSE06": 21.0, "DD-r²SCAN": 43.0, "HISS": 35.0, "r²SCAN": 13.0}}, {"charge": 0, "net_spin_μB": 0, "structure_in_HSE06": "One O lies between the sites, with 1 O at 1.45 Å and 1 Si at 1.69 Å. One Hg lies 0.97 Å from a 4-fold site of Si, with 3 O at 1.94 to 2.52 Å. A 2-fold site of O is empty, 1.05 Å from the O and 2.41 Å from the Hg. Those two atoms are 2.52 Å apart.", "relaxation_energy_eV": {"HSE06": 1.06, "DD-r²SCAN": 1.35, "HISS": 1.29, "r²SCAN": 0.72}, "phonon_energy_meV": {"HSE06": 33, "DD-r²SCAN": 26, "HISS": 29, "r²SCAN": 31}, "Huang_Rhys_factor": {"HSE06": 25.0, "DD-r²SCAN": 42.0, "HISS": 36.0, "r²SCAN": 15.0}}], "electron_capture": {"reaction": "Hg_Si(+1) + e⁻ → Hg_Si(0)", "centre": "attractive", "energy_released_eV": {"HSE06": 7.12, "DD-r²SCAN": 8.19, "HISS": 7.71, "r²SCAN": 6.4}, "barrier_on_the_curves_eV": {"HSE06": "over 2.5", "DD-r²SCAN": "over 2.5", "HISS": "over 2.5", "r²SCAN": "over 2.5"}, "Marcus's_barrier_eV": {"HSE06": "over 2.5", "DD-r²SCAN": "over 2.5", "HISS": "over 2.5", "r²SCAN": "over 2.5"}, "emitted_light_eV": {"HSE06": 6.06, "DD-r²SCAN": 6.83, "HISS": 6.42, "r²SCAN": 5.68}, "its_width_at_0_K_eV": {"HSE06": 0.61, "DD-r²SCAN": 0.6, "HISS": 0.61, "r²SCAN": 0.55}, "absorbed_light_that_frees_the_carrier_eV": {"DD-r²SCAN": 9.42, "HISS": 8.83}, "doubts_on_the_cross_section": "In HSE06 the capture releases over three times its relaxation energy, where one vibration gives far too little, and other routes usually take over. An attractive centre often captures much faster through its hydrogen-like states.", "direct_multiphonon_cross_section_at_300_K_cm²": {"HSE06": "under 1e-24", "DD-r²SCAN": "under 1e-24", "HISS": "under 1e-24", "r²SCAN": "under 1e-24"}, "in_HSE06": {"coupling_eV_per_u½Å": 0.005, "coupling_taken_at": "Hg_Si(0)", "Sommerfeld_factor_at_300_K": 25.0}}, "hole_capture": {"reaction": "Hg_Si(0) + h⁺ → Hg_Si(+1)", "centre": "neutral", "energy_released_eV": {"HSE06": 0.71, "DD-r²SCAN": 2.39, "HISS": 1.26, "r²SCAN": 0.2}, "barrier_rests_on_an_extended_curve_in": "DD-r²SCAN, HISS and r²SCAN", "barrier_on_the_curves_eV": {"HSE06": 0.01, "HISS": 0.01, "r²SCAN": 0.07}, "Marcus's_barrier_eV": {"HSE06": 0.01, "DD-r²SCAN": 0.23, "HISS": 0.0, "r²SCAN": 0.08}, "emitted_light_eV": {"DD-r²SCAN": 1.16, "HISS": 0.14}, "its_width_at_0_K_eV": {"DD-r²SCAN": 0.58}, "absorbed_light_that_frees_the_carrier_eV": {"HSE06": 1.77, "DD-r²SCAN": 3.75, "HISS": 2.55, "r²SCAN": 0.93}, "no_cross_section": "No usable electron–phonon coupling was obtained."}, "agreement_between_methods": {"the_level_lies": {"in the gap's lower half": "HSE06, DD-r²SCAN, HISS and r²SCAN"}, "the_lower_barrier_on_the_curves_is": {"the hole's": "HSE06, DD-r²SCAN, HISS and r²SCAN"}, "the_electron's_capture_is": {"inverted": "HSE06, DD-r²SCAN, HISS and r²SCAN"}, "the_hole's_capture_is": {"not inverted": "HSE06 and r²SCAN", "inverted": "DD-r²SCAN and HISS"}, "range_of_λ_among_the_hybrids_as_percent_of_its_mean": 30}, "atoms_in_HSE06": {"orbital_that_takes_the_carrier": "By Löwdin's projections at x = 0.5 and one k-point, which can make like atoms differ, it has 58% on O4 (mostly p), 14% on O3 (mostly p), 8% on O6 (mostly p) and 6% on Hg1 (mostly d), and 1% on the half of the atoms that is furthest from the defect.", "bonds_and_near_distances_that_change_most_Å_from_+1_to_0": ["Si2–O4 1.694 → 1.595", "Si3–O5 1.642 → 1.609", "O5–Si2 1.602 → 1.635", "O4–Hg1 1.999 → 1.967", "Si2–O6 1.597 → 1.627", "O7–Si2 1.570 → 1.600"], "columns": "atom | place at x = 0, in Å from the defect's middle | move to x = 1, in Å | moments at x = 0 and 1, in μB | Bader charges likewise", "nearest_atoms": ["O1 | 0.66 -0.88 -0.05 | 0.07 -0.01 -0.04 | 0.01 0.00 | -0.81 -0.82", "Hg1 | -0.64 1.18 0.60 | 0.01 -0.05 -0.04 | 0.06 0.00 | 1.18 1.08", "O2 | 1.68 0.06 0.37 | 0.11 -0.06 -0.06 | 0.00 0.00 | -0.84 -0.85", "Si1 | 1.22 -1.87 -1.32 | 0.01 -0.02 -0.04 | 0.00 0.00 | 3.33 3.33", "O3 | -0.26 2.21 -0.98 | 0.03 0.03 -0.02 | 0.07 0.00 | -1.26 -1.35", "O4 | -1.13 -0.12 2.03 | 0.05 -0.01 -0.04 | 0.69 0.00 | -0.86 -1.37", "O5 | -3.45 0.61 1.03 | 0.01 0.02 0.03 | 0.01 0.00 | -1.66 -1.67", "Si2 | -2.76 0.14 2.40 | 0.16 0.01 -0.02 | 0.02 0.00 | 3.33 3.33", "O6 | -2.55 1.32 3.45 | -0.10 0.03 0.02 | 0.09 0.00 | -1.61 -1.67", "O7 | -3.32 -1.23 2.94 | 0.07 0.02 -0.01 | 0.00 0.00 | -1.67 -1.68", "Si3 | -4.93 0.41 0.34 | 0.05 0.01 0.04 | 0.00 0.00 | 3.35 3.35", "O8 | -5.21 1.66 4.91 | -0.04 0.06 0.08 | 0.00 0.00 | -1.67 -1.68"]}, "curves_in_HSE06": {"columns": "x | Q in u½Å | the cell's energy in eV above its own minimum, of Hg_Si(+1) | of Hg_Si(0). Brackets mark a point that the curve leaves out, as one charge's electrons are changing their state there or before it, and a dash one that wasn't obtained.", "points": ["-2.14 | -5.25 | 2.604 | 6.536", "-1.58 | -3.88 | 1.404 | 4.481", "-1.04 | -2.56 | 0.604 | 2.864", "-0.51 | -1.26 | 0.145 | 1.615", "0.00 | 0.00 | 0.000 | 0.726", "0.25 | 0.61 | 0.034 | 0.415", "0.50 | 1.23 | 0.132 | 0.187", "0.75 | 1.84 | 0.290 | 0.048", "1.00 | 2.46 | 0.496 | 0.000", "1.43 | 3.51 | (0.895) | 0.148", "1.86 | 4.57 | (1.441) | 0.611", "2.29 | 5.62 | – | 1.410", "2.73 | 6.71 | – | 2.610"]}, "host_crystal": {"primitive_cell_Å": ["4.9192 0.0000 0.0000", "-2.4596 4.2602 0.0000", "0.0000 0.0000 5.4160"], "supercell_matrix": [[-2, 1, 0], [-2, -3, 0], [2, 1, 2]], "nearest_image_Å": 13, "means_over_directions_in_r²SCAN": {"optical_permittivity": 2.4, "static_permittivity": 4.5, "mean_longitudinal_optical_phonon_meV": 124}, "masses_of_one_band_and_valley_in_HSE06": {"electron": {"density_of_states": 0.49, "harmonic_mean": 0.49}, "hole": {"density_of_states": 4.2, "harmonic_mean": 3.0}}}, "notes_on_the_results": {"notes_with_values_in_HSE06_unless_they_name_another_method": ["In Hg_Si(+1), Hg has left its site.", "The search for starts, in HSE06 or r²SCAN, met a state well under its own lowest Hg_Si(+1), at this charge or another, in which the host had rearranged further or another defect had formed. That state wasn't taken as a start.", "A level that involves a strongly relaxed state can depend on the cell. "]}, "run_times": ["HSE06 relaxation and search for lower electronic states in our DFT code, 2 runs (144 atoms): 30 to 34 s each on one H200.", "HSE06 relaxation and search for lower electronic states in our DFT code (144 atoms): 19 s on one H100.", "HSE06 in our DFT code: both charges' relaxations, the points of both curves, and the searches for lower electronic states (144 atoms): 158 s on one H200.", "HSE06 relaxation of the perfect supercell, and band edges in the primitive cell, in our DFT code (144 atoms): 15 s on one H200.", "HSE06 electron–phonon couplings with the band edges in our DFT code (144 atoms): 99 s on one H200.", "DD-r²SCAN in our DFT code: both charges' relaxations, the points of both curves, and the searches for lower electronic states (144 atoms): 208 s on one H200.", "DD-r²SCAN relaxation of the perfect supercell, and band edges in the primitive cell, in our DFT code (144 atoms): 14 s on one H200.", "HISS in our DFT code: both charges' relaxations, the points of both curves, and the searches for lower electronic states (144 atoms): 241 s on one H200.", "HISS relaxation of the perfect supercell, and band edges in the primitive cell, in our DFT code (144 atoms): 24 s on one H200.", "r²SCAN in our DFT code: both charges' relaxations, the points of both curves, and the searches for lower electronic states (144 atoms): 434 s on 32 vCPUs (AMD EPYC).", "r²SCAN relaxation of the perfect supercell, and band edges in the primitive cell, in our DFT code (144 atoms): 10 s on 32 vCPUs (AMD EPYC)."]}